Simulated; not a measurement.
{"formula": "BaSrCuGe2Si", "space_group": "Fmmm", "property": "orbital make-up of the electronic states", "method": {"name": "r²SCAN, with Löwdin's projections of the states", "program": "our DFT code", "known_error": "In our tests on 61 crystals, our DFT code and VASP agreed within 0.05 eV on a centre and 1 point on a share nine times in ten, but another choice of orbitals often changes a share by 10 to 60% of itself, and typically moves a centre by 0.1 eV, or by 0.3 for an early metal's d and 0.7 for a metal's p."}, "notes": ["Our DFT code projects the states on free atoms' orbitals, made orthogonal by Löwdin's method, and our own script averages over energy, so counts and shares are approximate.", "A shell's centre is the mean energy of the middle 80% of its filled states, over all its element's atoms, and its marks are the means around their 10% and 90% points. Its count includes its share of the bonds, so a formally empty shell has one too.", "Energies are from the Fermi level, and states are counted down to −12 eV, or −17 for Ba 5p, Ge 4s, Ge 4p and Si 3p. A shell may have gaps between its marks, so its centre is a mean and needn't be a level. Weight in a distant band can pull a mark far out, and the centre too.", "Densities of states are of both spins, and are converged to about 5%, except beside narrow peaks and in dips. Those at the Fermi level are averaged over about 0.1 eV, so beside a steep edge they take in its tail.", "The rest of the states lies in shells that aren't named, such as most elements' outer s, or in no orbital, as between the atoms. Most metals' empty p shells aren't projected on, so their neighbours' counts and shares take in part of that weight.", "The empty d shells of Ba and Sr are projected on for the shares, and not for the counts.", "The d shells of Ba and Sr are wide enough to take in part of the neighbours' states, so their weight at the Fermi level can be too high.", "These states are calculated without spin–orbit coupling, which would split Ba 5p."], "values": {"filled_shells": {"Ba 5p": {"electrons_per_atom": 6.0, "centre_eV": -13.6, "lower_mark_eV": -13.8, "upper_mark_eV": -12.7}, "Cu 3d": {"electrons_per_atom": 9.8, "centre_eV": -3.21, "lower_mark_eV": -3.8, "upper_mark_eV": -2.4}, "Ge 4s": {"electrons_per_atom": 1.5, "centre_eV": -8.73, "lower_mark_eV": -10.6, "upper_mark_eV": -4.1}, "Ge 4p": {"electrons_per_atom": 3.4, "centre_eV": -2.68, "lower_mark_eV": -6.7, "upper_mark_eV": -0.7}, "Si 3p": {"electrons_per_atom": 3.4, "centre_eV": -2.62, "lower_mark_eV": -7.1, "upper_mark_eV": -0.7}}, "states_at_the_fermi_level_per_eV_per_atom": 0.15, "mean_states_per_eV_per_atom_in_ranges_from_the_fermi_level": {"−1.5 to 0 eV": 0.39, "−0.3 to 0 eV": 0.14, "0 to 0.3 eV": 0.26, "0 to 1.5 eV": 0.34}, "shares_at_the_fermi_level_percent": {"Ge 4p": 31, "Ba 5d": 29, "Sr 4d": 13, "Si 3p": 13, "Cu 3d": 3, "Ge 4s": 1, "the rest": 10}, "states_at_the_fermi_level_per_eV_per_atom_of_its_element": {"Ba 5d": 0.26, "Sr 4d": 0.12, "Cu 3d": 0.026, "Ge 4s": 0.005, "Ge 4p": 0.14, "Si 3p": 0.12}}, "structure": {"cell": {"a": 8.395, "b": 9.667, "c": 14.715}, "sites": [["Ba", "8f", 0.25, 0.25, 0.25], ["Sr", "8h", 0, 0.2427, 0], ["Cu", "8i", 0, 0, 0.3288], ["Ge", "16n", 0.2444, 0, 0.4156], ["Si", "8i", 0, 0, 0.1659]], "relaxed_in": "r²SCAN", "starting_structure": "a calculated one from the Open Quantum Materials Database"}, "ground_state": {"method": "r²SCAN", "program": "our DFT code", "energy_above_hull_meV_per_atom": 31, "magnetic_order": "none"}, "notes_on_the_results": {"notes": ["Within 1.5 eV of the Fermi level the density of states, per eV and atom and averaged over about 0.1 eV, is highest (0.66) at −0.75 eV. It stays above half of that from −1.08 to −0.28 eV. Within 1.5 eV of the Fermi level it is lowest (0.11) at −0.10 eV."]}, "run_times": {"this_property": ["Our DFT code, r²SCAN single point with density of states, 2 runs (12 atoms, 6×6×6 k-mesh, 11×11×11 k-mesh for the density of states): 25 to 30 s each on 16 vCPUs (AMD EPYC).", "Of these, the runs added for the analysis of the shells (methods run: r²SCAN) used 6.7 vCPU-minutes.", "Of these, the runs added for the analysis of the Fermi level (methods run: r²SCAN) used 8.0 vCPU-minutes.", "A calculation may also rest on runs that weren't added for it."]}}